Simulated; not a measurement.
{"material": "amorphous P₀.₇Lu₀.₃O₂.₂ on GaN", "family": "amorphous insulators on GaN and silicon carbide", "design": {"channel": "GaN", "host": "P", "guest": "Lu", "share": 0.3, "nitrogen": 0}, "what": "one periodic stack of amorphous P₀.₇Lu₀.₃O₂.₂ and GaN(0001), with two interfaces", "formula": "Ga120Lu11H18N120O88P25", "method": "Quenched from the melt with the learned potential PET-MAD, and partly relaxed in r²SCAN with the channel's inner planes held. The barriers use this stack's line-up, HSE06 edges for the channel, and dielectric-dependent PBE0 edges for the vibrating glass. The channel is two mirrored halves, whose backs are capped with hydrogen and face each other across a gap.", "check_against_measurements": {"summary": "Barriers for holes were compared with 18 photoemission values from three groups, mostly of simple oxides on GaN. A change of insulator within one group's values was 0.63 eV off, against 1.03 eV for predicting no change, but among the metal oxides alone it was hardly better than predicting no change. Barriers for electrons failed the same check (1.6 eV off, no better than no change), and oxynitrides, the interface's own dipole and the other properties are unchecked.", "properties": {"barrier for holes": {"bar": "missed, with an error in a change of 0.63 eV, where 0.5 was allowed and predicting no change gives 1.03", "least_change_taken_as_resolved": "0.65 eV"}}, "failed": {"barrier for electrons": "an error in a change of 1.63 eV, against a bar of 0.50 and 1.60 for predicting no change"}}, "known_limit": "Against 12 measured cases on GaN and SiC, ten of this method's conduction edges were within about 0.8 eV, as often high as low. MgO's was about 3 eV too low, and that of an oxide of Al and Ti 1.5 eV too high. So a change in the barrier for electrons between insulators was no better than predicting none.", "caveats": ["By our own rule, a cell is partly crystallised if its cations' strongest Bragg peak is over half a perfect crystal's. Glassy ones have 0.15 to 0.4 of it, and some lie between.", "The hybrid's gaps of these glasses can miss those of real films by about 2 eV either way. Silica's is 9.9 eV against a measured 8.9 (Afanas'ev and Stesmans, 2000), and MgO's barriers on GaN are 2.3 eV for holes and 0.1 for electrons, against a measured 1.2 and 2.8 (Supardan and colleagues, 2019)."], "quench_ps": 13.8, "partly_crystallised": false, "strongest_bragg_peak_of_the_cations": 0.224, "barriers_ev": {"electrons": 3.731, "holes": 2.28}, "r2scan_gap_at_one_k_point_ev": 1.837, "largest_force_left_ev_angstrom": 0.118, "structure_from_learned_potential": {"lattice_angstrom": [[9.567, 5.524, 0.0], [-9.567, 5.524, 0.0], [0.0, 0.0, 46.533]], "sites_fractional": [["Ga", 0.994, 0.4969, 0.5986], ["Ga", 0.1584, 0.8195, 0.6042], ["Ga", 0.0068, 0.0013, 0.6052], ["Ga", 0.1643, 0.3338, 0.6041], ["Ga", 0.3307, 0.6691, 0.6007], ["Ga", 0.332, 0.1658, 0.6028], ["Ga", 0.4968, 0.4958, 0.6], ["Ga", 0.6698, 0.8291, 0.6052], ["Ga", 0.5025, 0.9978, 0.6038], ["Ga", 0.6618, 0.3316, 0.5997], ["Ga", 0.8288, 0.6641, 0.6011], ["Ga", 0.8298, 0.1684, 0.6028], ["N", 0.1603, 0.6618, 0.5868], ["N", 0.3287, 0.9932, 0.5924], ["N", 0.1683, 0.1688, 0.5897], ["N", 0.3317, 0.5016, 0.5895], ["N", 0.5061, 0.834, 0.5896], ["N", 0.4935, 0.3286, 0.5871], ["N", 0.6632, 0.6626, 0.5884], ["N", 0.8358, 0.0015, 0.5915], ["N", 0.664, 0.1655, 0.5882], ["N", 0.8274, 0.4973, 0.5871], ["N", 0.9983, 0.8319, 0.5893], ["N", 0.996, 0.3305, 0.5886], ["Ga", 0.166, 0.6669, 0.5459], ["Ga", 0.3326, 0.9988, 0.5481], ["Ga", 0.1666, 0.1668, 0.5476], ["Ga", 0.3324, 0.4999, 0.547], ["Ga", 0.5022, 0.8341, 0.5475], ["Ga", 0.4988, 0.3325, 0.5459], ["Ga", 0.6666, 0.6669, 0.5467], ["Ga", 0.834, 0.9999, 0.5483], ["Ga", 0.6667, 0.1662, 0.5466], ["Ga", 0.8324, 0.5, 0.5458], ["Ga", 0.0002, 0.8338, 0.5474], ["Ga", 0.9995, 0.3322, 0.5468], ["N", 0.0, 0.5, 0.5334], ["N", 0.1667, 0.8333, 0.5334], ["N", 0.0, 0.0, 0.5334], ["N", 0.1667, 0.3333, 0.5334], ["N", 0.3333, 0.6667, 0.5334], ["N", 0.3333, 0.1667, 0.5334], ["N", 0.5, 0.5, 0.5334], ["N", 0.6667, 0.8333, 0.5334], ["N", 0.5, 0.0, 0.5334], ["N", 0.6667, 0.3333, 0.5334], ["N", 0.8333, 0.6667, 0.5334], ["N", 0.8333, 0.1667, 0.5334], ["Ga", 0.0, 0.5, 0.4913], ["Ga", 0.1667, 0.8333, 0.4913], ["Ga", 0.0, 0.0, 0.4913], ["Ga", 0.1667, 0.3333, 0.4913], ["Ga", 0.3333, 0.6667, 0.4913], ["Ga", 0.3333, 0.1667, 0.4913], ["Ga", 0.5, 0.5, 0.4913], ["Ga", 0.6667, 0.8333, 0.4913], ["Ga", 0.5, 0.0, 0.4913], ["Ga", 0.6667, 0.3333, 0.4913], ["Ga", 0.8333, 0.6667, 0.4913], ["Ga", 0.8333, 0.1667, 0.4913], ["N", 0.1667, 0.6667, 0.4776], ["N", 0.3333, 1.0, 0.4776], ["N", 0.1667, 0.1667, 0.4776], ["N", 0.3333, 0.5, 0.4776], ["N", 0.5, 0.8333, 0.4776], ["N", 0.5, 0.3333, 0.4776], ["N", 0.6667, 0.6667, 0.4776], ["N", 0.8333, 1.0, 0.4776], ["N", 0.6667, 0.1667, 0.4776], ["N", 0.8333, 0.5, 0.4776], ["N", 0.0, 0.8333, 0.4776], ["N", 1.0, 0.3333, 0.4776], ["Ga", 0.1667, 0.6667, 0.4355], ["Ga", 0.3333, 1.0, 0.4355], ["Ga", 0.1667, 0.1667, 0.4355], ["Ga", 0.3333, 0.5, 0.4355], ["Ga", 0.5, 0.8333, 0.4355], ["Ga", 0.5, 0.3333, 0.4355], ["Ga", 0.6667, 0.6667, 0.4355], ["Ga", 0.8333, 1.0, 0.4355], ["Ga", 0.6667, 0.1667, 0.4355], ["Ga", 0.8333, 0.5, 0.4355], ["Ga", 0.0, 0.8333, 0.4355], ["Ga", 1.0, 0.3333, 0.4355], ["N", 0.0, 0.5, 0.4218], ["N", 0.1667, 0.8333, 0.4218], ["N", 0.0, 0.0, 0.4218], ["N", 0.1667, 0.3333, 0.4218], ["N", 0.3333, 0.6667, 0.4218], ["N", 0.3333, 0.1667, 0.4218], ["N", 0.5, 0.5, 0.4218], ["N", 0.6667, 0.8333, 0.4218], ["N", 0.5, 0.0, 0.4218], ["N", 0.6667, 0.3333, 0.4218], ["N", 0.8333, 0.6667, 0.4218], ["N", 0.8333, 0.1667, 0.4218], ["Ga", 0.0, 0.5, 0.3797], ["Ga", 0.1667, 0.8333, 0.3797], ["Ga", 0.0, 0.0, 0.3797], ["Ga", 0.1667, 0.3333, 0.3797], ["Ga", 0.3333, 0.6667, 0.3797], ["Ga", 0.3333, 0.1667, 0.3797], ["Ga", 0.5, 0.5, 0.3797], ["Ga", 0.6667, 0.8333, 0.3797], ["Ga", 0.5, 0.0, 0.3797], ["Ga", 0.6667, 0.3333, 0.3797], ["Ga", 0.8333, 0.6667, 0.3797], ["Ga", 0.8333, 0.1667, 0.3797], ["N", 0.1667, 0.6667, 0.366], ["N", 0.3333, 1.0, 0.366], ["N", 0.1667, 0.1667, 0.366], ["N", 0.3333, 0.5, 0.366], ["N", 0.5, 0.8333, 0.366], ["N", 0.5, 0.3333, 0.366], ["N", 0.6667, 0.6667, 0.366], ["N", 0.8333, 1.0, 0.366], ["N", 0.6667, 0.1667, 0.366], ["N", 0.8333, 0.5, 0.366], ["N", 0.0, 0.8333, 0.366], ["N", 1.0, 0.3333, 0.366], ["H", 0.3333, 1.0, 0.344], ["H", 0.1667, 0.1667, 0.344], ["H", 0.3333, 0.5, 0.344], ["H", 0.5, 0.8333, 0.344], ["H", 0.6667, 0.6667, 0.344], ["H", 0.6667, 0.1667, 0.344], ["H", 0.8333, 0.5, 0.344], ["H", 0.0, 0.8333, 0.344], ["H", 1.0, 0.3333, 0.344], ["Ga", 0.9983, 0.5036, 0.0017], ["Ga", 0.1658, 0.8353, 0.0038], ["Ga", 0.0004, 0.002, 0.002], ["Ga", 0.1671, 0.3375, 0.9969], ["Ga", 0.3297, 0.6688, 0.0006], ["Ga", 0.3313, 0.1656, 0.9926], ["Ga", 0.5055, 0.5108, 0.9963], ["Ga", 0.6667, 0.8342, 0.9998], ["Ga", 0.4964, 0.9967, 0.003], ["Ga", 0.6645, 0.3368, 0.0017], ["Ga", 0.8385, 0.6741, 0.001], ["Ga", 0.8296, 0.1718, 0.9997], ["N", 0.1653, 0.668, 0.0157], ["N", 0.3329, 0.0052, 0.0143], ["N", 0.1693, 0.172, 0.012], ["N", 0.3353, 0.5019, 0.0118], ["N", 0.4991, 0.8296, 0.0146], ["N", 0.4944, 0.336, 0.0101], ["N", 0.669, 0.669, 0.0138], ["N", 0.8315, 0.0052, 0.0126], ["N", 0.6634, 0.1684, 0.0143], ["N", 0.8316, 0.503, 0.0141], ["N", 0.9998, 0.837, 0.0168], ["N", 0.998, 0.3336, 0.0134], ["Ga", 0.1669, 0.6668, 0.0567], ["Ga", 0.3332, 0.0021, 0.0558], ["Ga", 0.1686, 0.1683, 0.0545], ["Ga", 0.3338, 0.4996, 0.0545], ["Ga", 0.4998, 0.832, 0.0562], ["Ga", 0.4971, 0.3331, 0.054], ["Ga", 0.6665, 0.6663, 0.0555], ["Ga", 0.833, 0.0006, 0.0554], ["Ga", 0.6668, 0.167, 0.0562], ["Ga", 0.8335, 0.5009, 0.0561], ["Ga", 0.9996, 0.8335, 0.0572], ["Ga", 0.0005, 0.3329, 0.0554], ["N", 0.0, 0.5, 0.0696], ["N", 0.1667, 0.8333, 0.0696], ["N", 0.0, 0.0, 0.0696], ["N", 0.1667, 0.3333, 0.0696], ["N", 0.3333, 0.6667, 0.0696], ["N", 0.3333, 0.1667, 0.0696], ["N", 0.5, 0.5, 0.0696], ["N", 0.6667, 0.8333, 0.0696], ["N", 0.5, 0.0, 0.0696], ["N", 0.6667, 0.3333, 0.0696], ["N", 0.8333, 0.6667, 0.0696], ["N", 0.8333, 0.1667, 0.0696], ["Ga", 0.0, 0.5, 0.1116], ["Ga", 0.1667, 0.8333, 0.1116], ["Ga", 0.0, 0.0, 0.1116], ["Ga", 0.1667, 0.3333, 0.1116], ["Ga", 0.3333, 0.6667, 0.1116], ["Ga", 0.3333, 0.1667, 0.1116], ["Ga", 0.5, 0.5, 0.1116], ["Ga", 0.6667, 0.8333, 0.1116], ["Ga", 0.5, 0.0, 0.1116], ["Ga", 0.6667, 0.3333, 0.1116], ["Ga", 0.8333, 0.6667, 0.1116], ["Ga", 0.8333, 0.1667, 0.1116], ["N", 0.1667, 0.6667, 0.1254], ["N", 0.3333, 1.0, 0.1254], ["N", 0.1667, 0.1667, 0.1254], ["N", 0.3333, 0.5, 0.1254], ["N", 0.5, 0.8333, 0.1254], ["N", 0.5, 0.3333, 0.1254], ["N", 0.6667, 0.6667, 0.1254], ["N", 0.8333, 1.0, 0.1254], ["N", 0.6667, 0.1667, 0.1254], ["N", 0.8333, 0.5, 0.1254], ["N", 0.0, 0.8333, 0.1254], ["N", 1.0, 0.3333, 0.1254], ["Ga", 0.1667, 0.6667, 0.1674], ["Ga", 0.3333, 1.0, 0.1674], ["Ga", 0.1667, 0.1667, 0.1674], ["Ga", 0.3333, 0.5, 0.1674], ["Ga", 0.5, 0.8333, 0.1674], ["Ga", 0.5, 0.3333, 0.1674], ["Ga", 0.6667, 0.6667, 0.1674], ["Ga", 0.8333, 1.0, 0.1674], ["Ga", 0.6667, 0.1667, 0.1674], ["Ga", 0.8333, 0.5, 0.1674], ["Ga", 0.0, 0.8333, 0.1674], ["Ga", 1.0, 0.3333, 0.1674], ["N", 0.0, 0.5, 0.1812], ["N", 0.1667, 0.8333, 0.1812], ["N", 0.0, 0.0, 0.1812], ["N", 0.1667, 0.3333, 0.1812], ["N", 0.3333, 0.6667, 0.1812], ["N", 0.3333, 0.1667, 0.1812], ["N", 0.5, 0.5, 0.1812], ["N", 0.6667, 0.8333, 0.1812], ["N", 0.5, 0.0, 0.1812], ["N", 0.6667, 0.3333, 0.1812], ["N", 0.8333, 0.6667, 0.1812], ["N", 0.8333, 0.1667, 0.1812], ["Ga", 0.0, 0.5, 0.2233], ["Ga", 0.1667, 0.8333, 0.2233], ["Ga", 0.0, 0.0, 0.2233], ["Ga", 0.1667, 0.3333, 0.2233], ["Ga", 0.3333, 0.6667, 0.2233], ["Ga", 0.3333, 0.1667, 0.2233], ["Ga", 0.5, 0.5, 0.2233], ["Ga", 0.6667, 0.8333, 0.2233], ["Ga", 0.5, 0.0, 0.2233], ["Ga", 0.6667, 0.3333, 0.2233], ["Ga", 0.8333, 0.6667, 0.2233], ["Ga", 0.8333, 0.1667, 0.2233], ["N", 0.1667, 0.6667, 0.237], ["N", 0.3333, 1.0, 0.237], ["N", 0.1667, 0.1667, 0.237], ["N", 0.3333, 0.5, 0.237], ["N", 0.5, 0.8333, 0.237], ["N", 0.5, 0.3333, 0.237], ["N", 0.6667, 0.6667, 0.237], ["N", 0.8333, 1.0, 0.237], ["N", 0.6667, 0.1667, 0.237], ["N", 0.8333, 0.5, 0.237], ["N", 0.0, 0.8333, 0.237], ["N", 1.0, 0.3333, 0.237], ["H", 0.3333, 1.0, 0.2589], ["H", 0.1667, 0.1667, 0.2589], ["H", 0.3333, 0.5, 0.2589], ["H", 0.5, 0.8333, 0.2589], ["H", 0.6667, 0.6667, 0.2589], ["H", 0.6667, 0.1667, 0.2589], ["H", 0.8333, 0.5, 0.2589], ["H", 0.0, 0.8333, 0.2589], ["H", 1.0, 0.3333, 0.2589], ["O", 0.8126, 0.9421, 0.7865], ["O", 0.0123, 0.9136, 0.6995], ["O", 0.3235, 0.5297, 0.7622], ["Lu", 0.9662, 0.5622, 0.731], ["O", 0.0511, 0.6071, 0.8223], ["P", 0.0129, 0.2429, 0.7235], ["O", 0.4968, 0.7142, 0.9232], ["O", 0.4392, 0.5341, 0.8095], ["O", 0.144, 0.3915, 0.9597], ["O", 0.9443, 0.2171, 0.8737], ["Lu", 0.2116, 0.9904, 0.6774], ["O", 0.2781, 0.1302, 0.9091], ["O", 0.501, 0.9556, 0.9646], ["O", 0.2663, 0.2454, 0.9577], ["O", 0.7007, 0.7985, 0.6424], ["Lu", 0.5663, 0.634, 0.6753], ["O", 0.4443, 0.9654, 0.8165], ["O", 0.0543, 0.0322, 0.7637], ["O", 0.3071, 0.746, 0.6338], ["O", 0.6416, 0.0377, 0.8487], ["O", 0.1891, 0.5962, 0.6777], ["O", 0.5851, 0.6981, 0.7623], ["O", 0.8288, 0.6314, 0.6409], ["P", 0.4568, 0.6348, 0.7442], ["O", 0.336, 0.3803, 0.9114], ["O", 0.1984, 0.5081, 0.8076], ["O", 0.312, 0.8649, 0.6781], ["O", 0.717, 0.7198, 0.9163], ["P", 0.9083, 0.0065, 0.762], ["P", 0.331, 0.4006, 0.8783], ["P", 0.8198, 0.4624, 0.8961], ["O", 0.6597, 0.4229, 0.8904], ["O", 0.9926, 0.3705, 0.719], ["P", 0.6069, 0.4263, 0.8581], ["O", 0.3139, 0.8184, 0.776], ["Lu", 0.7964, 0.2476, 0.8461], ["O", 0.8172, 0.1978, 0.6436], ["O", 0.8964, 0.6057, 0.9071], ["P", 0.5054, 0.3353, 0.6535], ["O", 0.6743, 0.5049, 0.7844], ["O", 0.945, 0.6036, 0.6851], ["O", 0.1598, 0.2804, 0.7305], ["O", 0.8136, 0.348, 0.9177], ["O", 0.9382, 0.35, 0.8119], ["O", 0.1819, 0.8606, 0.8148], ["P", 0.7241, 0.2561, 0.9437], ["P", 0.2454, 0.2222, 0.9257], ["Lu", 0.8672, 0.956, 0.6703], ["P", 0.6771, 0.1044, 0.663], ["O", 0.4886, 0.3439, 0.7486], ["P", 0.1469, 0.5257, 0.9498], ["O", 0.97, 0.1697, 0.6939], ["O", 0.1909, 0.2705, 0.8666], ["O", 0.6839, 0.8304, 0.9606], ["Lu", 0.6677, 0.6854, 0.804], ["O", 0.8054, 0.1993, 0.9592], ["O", 0.838, 0.9083, 0.734], ["Lu", 0.8959, 0.792, 0.8896], ["O", 0.154, 0.5447, 0.9174], ["O", 0.7683, 0.7447, 0.6961], ["O", 0.2357, 0.3094, 0.7899], ["Lu", 0.3429, 0.7236, 0.902], ["O", 0.6299, 0.2539, 0.768], ["O", 0.4441, 0.3722, 0.8634], ["Lu", 0.0279, 0.382, 0.6689], ["O", 0.3693, 0.9204, 0.9189], ["O", 0.4655, 0.5697, 0.7168], ["O", 0.5526, 0.0412, 0.642], ["Lu", 0.5334, 0.1983, 0.7204], ["P", 0.8871, 0.8123, 0.7184], ["P", 0.0214, 0.8466, 0.9528], ["O", 0.0151, 0.5225, 0.9621], ["O", 0.0889, 0.1953, 0.9156], ["P", 0.0412, 0.1654, 0.8828], ["O", 0.6977, 0.9936, 0.6769], ["O", 0.5947, 0.1395, 0.927], ["O", 0.3279, 0.0554, 0.7818], ["O", 0.086, 0.773, 0.6438], ["O", 0.4089, 0.8201, 0.8605], ["P", 0.0484, 0.4916, 0.802], ["O", 0.0163, 0.9771, 0.9635], ["O", 0.0406, 0.8648, 0.9208], ["O", 0.3982, 0.108, 0.9585], ["O", 0.6248, 0.321, 0.8412], ["O", 0.3454, 0.5376, 0.872], ["O", 0.5491, 0.5672, 0.9573], ["O", 0.8744, 0.4345, 0.869], ["O", 0.0359, 0.5262, 0.7716], ["P", 0.3346, 0.8295, 0.7414], ["O", 0.2825, 0.6545, 0.9617], ["P", 0.3044, 0.4632, 0.7939], ["O", 0.1895, 0.7512, 0.7297], ["P", 0.5207, 0.8996, 0.8383], ["O", 0.7388, 0.4467, 0.735], ["O", 0.63, 0.3374, 0.6387], ["P", 0.6125, 0.7057, 0.9394], ["O", 0.4367, 0.9762, 0.7334], ["O", 0.4151, 0.7476, 0.7354], ["O", 0.8862, 0.713, 0.9625], ["O", 0.5679, 0.8154, 0.8213], ["O", 0.9111, 0.1454, 0.7489], ["Lu", 0.2676, 0.1897, 0.7536], ["P", 0.3199, 0.9343, 0.797], ["O", 0.9182, 0.7339, 0.8049], ["P", 0.4479, 0.0214, 0.9426], ["O", 0.0418, 0.0075, 0.6438], ["P", 0.3131, 0.7341, 0.6674], ["O", 0.0147, 0.7627, 0.8554], ["O", 0.682, 0.3432, 0.9615], ["O", 0.5245, 0.3628, 0.685], ["O", 0.149, 0.3518, 0.6416], ["O", 0.9709, 0.5091, 0.639], ["O", 0.1496, 0.8426, 0.9646], ["O", 0.9158, 0.7269, 0.7386], ["O", 0.4922, 0.4636, 0.6408], ["O", 0.6758, 0.5761, 0.8475], ["P", 0.6386, 0.3938, 0.762], ["O", 0.9875, 0.0151, 0.8752], ["P", 0.0274, 0.74, 0.8244], ["P", 0.9578, 0.632, 0.6534], ["O", 0.6636, 0.1977, 0.6851], ["O", 0.3121, 0.1163, 0.7123], ["O", 0.4475, 0.731, 0.6728], ["O", 0.3681, 0.1948, 0.6445]]}, "structure_after_r2scan": {"lattice_angstrom": [[9.567, 5.524, 0.0], [-9.567, 5.524, 0.0], [0.0, 0.0, 46.533]], "sites_fractional": [["Ga", 0.9959, 0.4963, 0.5991], ["Ga", 0.1589, 0.8193, 0.6044], ["Ga", 0.0078, 0.0005, 0.6053], ["Ga", 0.1654, 0.3328, 0.6045], ["Ga", 0.3317, 0.6683, 0.6011], ["Ga", 0.3328, 0.1647, 0.6034], ["Ga", 0.4975, 0.4946, 0.6002], ["Ga", 0.6712, 0.828, 0.6057], ["Ga", 0.505, 0.9972, 0.6042], ["Ga", 0.6636, 0.3313, 0.5999], ["Ga", 0.8299, 0.6634, 0.6019], ["Ga", 0.8312, 0.1666, 0.6032], ["N", 0.1618, 0.662, 0.5871], ["N", 0.3305, 0.9926, 0.5928], ["N", 0.1702, 0.1684, 0.5898], ["N", 0.3329, 0.5009, 0.5896], ["N", 0.5066, 0.8329, 0.5898], ["N", 0.4946, 0.3274, 0.5873], ["N", 0.6643, 0.6612, 0.5887], ["N", 0.8366, 0.0003, 0.5914], ["N", 0.6658, 0.1652, 0.5885], ["N", 0.8294, 0.4972, 0.5874], ["N", 0.9987, 0.8307, 0.5895], ["N", 0.9969, 0.3296, 0.5889], ["Ga", 0.166, 0.6669, 0.5461], ["Ga", 0.3328, 0.9986, 0.5483], ["Ga", 0.1669, 0.1669, 0.5478], ["Ga", 0.3326, 0.4999, 0.5472], ["Ga", 0.5023, 0.834, 0.5477], ["Ga", 0.4988, 0.3323, 0.5461], ["Ga", 0.6668, 0.6668, 0.5469], ["Ga", 0.8341, 0.9999, 0.5485], ["Ga", 0.667, 0.1662, 0.5469], ["Ga", 0.8327, 0.5002, 0.5462], ["Ga", 0.0, 0.8335, 0.5476], ["Ga", 0.9995, 0.3321, 0.547], ["N", 0.0, 0.5, 0.5334], ["N", 0.1667, 0.8333, 0.5334], ["N", 0.0, 0.0, 0.5334], ["N", 0.1667, 0.3333, 0.5334], ["N", 0.3333, 0.6667, 0.5334], ["N", 0.3333, 0.1667, 0.5334], ["N", 0.5, 0.5, 0.5334], ["N", 0.6667, 0.8333, 0.5334], ["N", 0.5, 0.0, 0.5334], ["N", 0.6667, 0.3333, 0.5334], ["N", 0.8333, 0.6667, 0.5334], ["N", 0.8333, 0.1667, 0.5334], ["Ga", 0.0, 0.5, 0.4913], ["Ga", 0.1667, 0.8333, 0.4913], ["Ga", 0.0, 0.0, 0.4913], ["Ga", 0.1667, 0.3333, 0.4913], ["Ga", 0.3333, 0.6667, 0.4913], ["Ga", 0.3333, 0.1667, 0.4913], ["Ga", 0.5, 0.5, 0.4913], ["Ga", 0.6667, 0.8333, 0.4913], ["Ga", 0.5, 0.0, 0.4913], ["Ga", 0.6667, 0.3333, 0.4913], ["Ga", 0.8333, 0.6667, 0.4913], ["Ga", 0.8333, 0.1667, 0.4913], ["N", 0.1667, 0.6667, 0.4776], ["N", 0.3333, 1.0, 0.4776], ["N", 0.1667, 0.1667, 0.4776], ["N", 0.3333, 0.5, 0.4776], ["N", 0.5, 0.8333, 0.4776], ["N", 0.5, 0.3333, 0.4776], ["N", 0.6667, 0.6667, 0.4776], ["N", 0.8333, 1.0, 0.4776], ["N", 0.6667, 0.1667, 0.4776], ["N", 0.8333, 0.5, 0.4776], ["N", 0.0, 0.8333, 0.4776], ["N", 1.0, 0.3333, 0.4776], ["Ga", 0.1667, 0.6667, 0.4355], ["Ga", 0.3333, 1.0, 0.4355], ["Ga", 0.1667, 0.1667, 0.4355], ["Ga", 0.3333, 0.5, 0.4355], ["Ga", 0.5, 0.8333, 0.4355], ["Ga", 0.5, 0.3333, 0.4355], ["Ga", 0.6667, 0.6667, 0.4355], ["Ga", 0.8333, 1.0, 0.4355], ["Ga", 0.6667, 0.1667, 0.4355], ["Ga", 0.8333, 0.5, 0.4355], ["Ga", 0.0, 0.8333, 0.4355], ["Ga", 1.0, 0.3333, 0.4355], ["N", 0.0, 0.5, 0.4218], ["N", 0.1667, 0.8333, 0.4218], ["N", 0.0, 0.0, 0.4218], ["N", 0.1667, 0.3333, 0.4218], ["N", 0.3333, 0.6667, 0.4218], ["N", 0.3333, 0.1667, 0.4218], ["N", 0.5, 0.5, 0.4218], ["N", 0.6667, 0.8333, 0.4218], ["N", 0.5, 0.0, 0.4218], ["N", 0.6667, 0.3333, 0.4218], ["N", 0.8333, 0.6667, 0.4218], ["N", 0.8333, 0.1667, 0.4218], ["Ga", 0.0, 0.5, 0.3797], ["Ga", 0.1667, 0.8333, 0.3797], ["Ga", 0.0, 0.0, 0.3797], ["Ga", 0.1667, 0.3333, 0.3797], ["Ga", 0.3333, 0.6667, 0.3797], ["Ga", 0.3333, 0.1667, 0.3797], ["Ga", 0.5, 0.5, 0.3797], ["Ga", 0.6667, 0.8333, 0.3797], ["Ga", 0.5, 0.0, 0.3797], ["Ga", 0.6667, 0.3333, 0.3797], ["Ga", 0.8333, 0.6667, 0.3797], ["Ga", 0.8333, 0.1667, 0.3797], ["N", 0.1667, 0.6667, 0.366], ["N", 0.3333, 1.0, 0.366], ["N", 0.1667, 0.1667, 0.366], ["N", 0.3333, 0.5, 0.366], ["N", 0.5, 0.8333, 0.366], ["N", 0.5, 0.3333, 0.366], ["N", 0.6667, 0.6667, 0.366], ["N", 0.8333, 1.0, 0.366], ["N", 0.6667, 0.1667, 0.366], ["N", 0.8333, 0.5, 0.366], ["N", 0.0, 0.8333, 0.366], ["N", 1.0, 0.3333, 0.366], ["H", 0.3333, 1.0, 0.344], ["H", 0.1667, 0.1667, 0.344], ["H", 0.3333, 0.5, 0.344], ["H", 0.5, 0.8333, 0.344], ["H", 0.6667, 0.6667, 0.344], ["H", 0.6667, 0.1667, 0.344], ["H", 0.8333, 0.5, 0.344], ["H", 0.0, 0.8333, 0.344], ["H", 1.0, 0.3333, 0.344], ["Ga", 0.0009, 0.5044, 0.0016], ["Ga", 0.1672, 0.8362, 0.0034], ["Ga", 0.0024, 0.0034, 0.0023], ["Ga", 0.1695, 0.3386, 0.9978], ["Ga", 0.3322, 0.6694, 0.001], ["Ga", 0.3344, 0.166, 0.992], ["Ga", 0.508, 0.5114, 0.9967], ["Ga", 0.6688, 0.835, 0.9997], ["Ga", 0.4986, 0.9974, 0.0028], ["Ga", 0.6664, 0.3365, 0.0014], ["Ga", 0.8402, 0.6748, 0.0011], ["Ga", 0.8322, 0.1727, 0.0001], ["N", 0.167, 0.6694, 0.0156], ["N", 0.3348, 0.0055, 0.014], ["N", 0.172, 0.173, 0.012], ["N", 0.3382, 0.503, 0.0124], ["N", 0.5014, 0.8303, 0.0148], ["N", 0.4967, 0.3361, 0.01], ["N", 0.6714, 0.6701, 0.014], ["N", 0.8331, 0.0059, 0.0128], ["N", 0.6655, 0.169, 0.0144], ["N", 0.8337, 0.5035, 0.0139], ["N", 0.0017, 0.838, 0.0169], ["N", 0.0005, 0.335, 0.0137], ["Ga", 0.1669, 0.6671, 0.0566], ["Ga", 0.3333, 0.0021, 0.0555], ["Ga", 0.169, 0.1685, 0.0544], ["Ga", 0.3343, 0.4999, 0.0548], ["Ga", 0.5001, 0.8321, 0.0562], ["Ga", 0.4973, 0.333, 0.0538], ["Ga", 0.6668, 0.6666, 0.0555], ["Ga", 0.833, 0.0007, 0.0554], ["Ga", 0.6669, 0.1671, 0.0561], ["Ga", 0.8337, 0.501, 0.0559], ["Ga", 0.9998, 0.8335, 0.0572], ["Ga", 0.0006, 0.3332, 0.0555], ["N", 0.0, 0.5, 0.0696], ["N", 0.1667, 0.8333, 0.0696], ["N", 0.0, 0.0, 0.0696], ["N", 0.1667, 0.3333, 0.0696], ["N", 0.3333, 0.6667, 0.0696], ["N", 0.3333, 0.1667, 0.0696], ["N", 0.5, 0.5, 0.0696], ["N", 0.6667, 0.8333, 0.0696], ["N", 0.5, 0.0, 0.0696], ["N", 0.6667, 0.3333, 0.0696], ["N", 0.8333, 0.6667, 0.0696], ["N", 0.8333, 0.1667, 0.0696], ["Ga", 0.0, 0.5, 0.1116], ["Ga", 0.1667, 0.8333, 0.1116], ["Ga", 0.0, 0.0, 0.1116], ["Ga", 0.1667, 0.3333, 0.1116], ["Ga", 0.3333, 0.6667, 0.1116], ["Ga", 0.3333, 0.1667, 0.1116], ["Ga", 0.5, 0.5, 0.1116], ["Ga", 0.6667, 0.8333, 0.1116], ["Ga", 0.5, 0.0, 0.1116], ["Ga", 0.6667, 0.3333, 0.1116], ["Ga", 0.8333, 0.6667, 0.1116], ["Ga", 0.8333, 0.1667, 0.1116], ["N", 0.1667, 0.6667, 0.1254], ["N", 0.3333, 1.0, 0.1254], ["N", 0.1667, 0.1667, 0.1254], ["N", 0.3333, 0.5, 0.1254], ["N", 0.5, 0.8333, 0.1254], ["N", 0.5, 0.3333, 0.1254], ["N", 0.6667, 0.6667, 0.1254], ["N", 0.8333, 1.0, 0.1254], ["N", 0.6667, 0.1667, 0.1254], ["N", 0.8333, 0.5, 0.1254], ["N", 0.0, 0.8333, 0.1254], ["N", 1.0, 0.3333, 0.1254], ["Ga", 0.1667, 0.6667, 0.1674], ["Ga", 0.3333, 1.0, 0.1674], ["Ga", 0.1667, 0.1667, 0.1674], ["Ga", 0.3333, 0.5, 0.1674], ["Ga", 0.5, 0.8333, 0.1674], ["Ga", 0.5, 0.3333, 0.1674], ["Ga", 0.6667, 0.6667, 0.1674], ["Ga", 0.8333, 1.0, 0.1674], ["Ga", 0.6667, 0.1667, 0.1674], ["Ga", 0.8333, 0.5, 0.1674], ["Ga", 0.0, 0.8333, 0.1674], ["Ga", 1.0, 0.3333, 0.1674], ["N", 0.0, 0.5, 0.1812], ["N", 0.1667, 0.8333, 0.1812], ["N", 0.0, 0.0, 0.1812], ["N", 0.1667, 0.3333, 0.1812], ["N", 0.3333, 0.6667, 0.1812], ["N", 0.3333, 0.1667, 0.1812], ["N", 0.5, 0.5, 0.1812], ["N", 0.6667, 0.8333, 0.1812], ["N", 0.5, 0.0, 0.1812], ["N", 0.6667, 0.3333, 0.1812], ["N", 0.8333, 0.6667, 0.1812], ["N", 0.8333, 0.1667, 0.1812], ["Ga", 0.0, 0.5, 0.2233], ["Ga", 0.1667, 0.8333, 0.2233], ["Ga", 0.0, 0.0, 0.2233], ["Ga", 0.1667, 0.3333, 0.2233], ["Ga", 0.3333, 0.6667, 0.2233], ["Ga", 0.3333, 0.1667, 0.2233], ["Ga", 0.5, 0.5, 0.2233], ["Ga", 0.6667, 0.8333, 0.2233], ["Ga", 0.5, 0.0, 0.2233], ["Ga", 0.6667, 0.3333, 0.2233], ["Ga", 0.8333, 0.6667, 0.2233], ["Ga", 0.8333, 0.1667, 0.2233], ["N", 0.1667, 0.6667, 0.237], ["N", 0.3333, 1.0, 0.237], ["N", 0.1667, 0.1667, 0.237], ["N", 0.3333, 0.5, 0.237], ["N", 0.5, 0.8333, 0.237], ["N", 0.5, 0.3333, 0.237], ["N", 0.6667, 0.6667, 0.237], ["N", 0.8333, 1.0, 0.237], ["N", 0.6667, 0.1667, 0.237], ["N", 0.8333, 0.5, 0.237], ["N", 0.0, 0.8333, 0.237], ["N", 1.0, 0.3333, 0.237], ["H", 0.3333, 1.0, 0.2589], ["H", 0.1667, 0.1667, 0.2589], ["H", 0.3333, 0.5, 0.2589], ["H", 0.5, 0.8333, 0.2589], ["H", 0.6667, 0.6667, 0.2589], ["H", 0.6667, 0.1667, 0.2589], ["H", 0.8333, 0.5, 0.2589], ["H", 0.0, 0.8333, 0.2589], ["H", 1.0, 0.3333, 0.2589], ["O", 0.8267, 0.9394, 0.787], ["O", 0.0222, 0.9119, 0.6997], ["O", 0.3346, 0.5315, 0.7623], ["Lu", 0.9791, 0.5638, 0.7317], ["O", 0.0659, 0.606, 0.8232], ["P", 0.023, 0.2418, 0.7241], ["O", 0.5018, 0.7107, 0.9237], ["O", 0.4536, 0.536, 0.8094], ["O", 0.1548, 0.3906, 0.9601], ["O", 0.9567, 0.2169, 0.874], ["Lu", 0.2229, 0.9896, 0.6783], ["O", 0.2898, 0.121, 0.9087], ["O", 0.5154, 0.957, 0.9649], ["O", 0.2723, 0.2352, 0.9569], ["O", 0.7065, 0.7999, 0.6427], ["Lu", 0.5748, 0.6295, 0.6757], ["O", 0.462, 0.9728, 0.817], ["O", 0.0662, 0.03, 0.7636], ["O", 0.3044, 0.7334, 0.635], ["O", 0.6571, 0.0381, 0.8498], ["O", 0.1947, 0.5921, 0.6803], ["O", 0.593, 0.7071, 0.7627], ["O", 0.8329, 0.6293, 0.6416], ["P", 0.4662, 0.6393, 0.7443], ["O", 0.3467, 0.3716, 0.9109], ["O", 0.214, 0.5099, 0.808], ["O", 0.32, 0.8595, 0.6791], ["O", 0.7209, 0.7132, 0.9165], ["P", 0.9203, 0.0042, 0.7621], ["P", 0.3426, 0.3957, 0.8779], ["P", 0.8336, 0.4637, 0.8963], ["O", 0.6731, 0.4225, 0.8904], ["O", 0.0007, 0.3683, 0.72], ["P", 0.6214, 0.4287, 0.8581], ["O", 0.3301, 0.8224, 0.7769], ["Lu", 0.8096, 0.2501, 0.8459], ["O", 0.8227, 0.1881, 0.6444], ["O", 0.9071, 0.6063, 0.9078], ["P", 0.5104, 0.3341, 0.6536], ["O", 0.6866, 0.5098, 0.7844], ["O", 0.9521, 0.6033, 0.6855], ["O", 0.1698, 0.2792, 0.731], ["O", 0.8253, 0.3487, 0.918], ["O", 0.9549, 0.3504, 0.812], ["O", 0.2007, 0.8603, 0.8171], ["P", 0.7338, 0.2564, 0.9437], ["P", 0.2552, 0.2127, 0.9247], ["Lu", 0.8739, 0.9578, 0.6708], ["P", 0.6817, 0.0984, 0.6637], ["O", 0.5012, 0.346, 0.7489], ["P", 0.1548, 0.5234, 0.95], ["O", 0.9785, 0.1686, 0.6946], ["O", 0.2029, 0.2661, 0.8659], ["O", 0.689, 0.8262, 0.9608], ["Lu", 0.6805, 0.6905, 0.8035], ["O", 0.8134, 0.1992, 0.9597], ["O", 0.849, 0.9077, 0.7342], ["Lu", 0.8972, 0.7862, 0.8885], ["O", 0.1623, 0.5412, 0.9176], ["O", 0.7777, 0.7449, 0.696], ["O", 0.2497, 0.3111, 0.7899], ["Lu", 0.3506, 0.7188, 0.9009], ["O", 0.6389, 0.2551, 0.7702], ["O", 0.4575, 0.3697, 0.8632], ["Lu", 0.0323, 0.3804, 0.6697], ["O", 0.381, 0.9167, 0.9193], ["O", 0.4783, 0.5728, 0.7174], ["O", 0.5581, 0.032, 0.6424], ["Lu", 0.5469, 0.2018, 0.7209], ["P", 0.8962, 0.8107, 0.7183], ["P", 0.0199, 0.8485, 0.9528], ["O", 0.0215, 0.5181, 0.962], ["O", 0.0995, 0.187, 0.9147], ["P", 0.0521, 0.1616, 0.8818], ["O", 0.7015, 0.991, 0.6794], ["O", 0.6062, 0.139, 0.9267], ["O", 0.3361, 0.0554, 0.783], ["O", 0.0906, 0.7729, 0.6443], ["O", 0.4233, 0.8219, 0.8601], ["P", 0.0642, 0.4932, 0.8023], ["O", 0.0127, 0.9769, 0.9638], ["O", 0.0366, 0.8681, 0.9208], ["O", 0.411, 0.1052, 0.9588], ["O", 0.6424, 0.3262, 0.841], ["O", 0.3568, 0.5333, 0.8723], ["O", 0.5532, 0.5637, 0.9577], ["O", 0.8915, 0.4365, 0.8696], ["O", 0.0511, 0.5296, 0.7721], ["P", 0.3457, 0.8347, 0.7422], ["O", 0.2876, 0.6537, 0.9622], ["P", 0.3186, 0.4652, 0.7937], ["O", 0.1987, 0.7632, 0.7314], ["P", 0.5358, 0.9033, 0.8383], ["O", 0.7519, 0.4423, 0.736], ["O", 0.6341, 0.3345, 0.6389], ["P", 0.6175, 0.7016, 0.9396], ["O", 0.4512, 0.9808, 0.7345], ["O", 0.4182, 0.7465, 0.7349], ["O", 0.8878, 0.7127, 0.9627], ["O", 0.5827, 0.8194, 0.8211], ["O", 0.9221, 0.1434, 0.7496], ["Lu", 0.2793, 0.1888, 0.7542], ["P", 0.3342, 0.9367, 0.7981], ["O", 0.9377, 0.7358, 0.805], ["P", 0.461, 0.0203, 0.9424], ["O", 0.0448, 0.0081, 0.6435], ["P", 0.3179, 0.7271, 0.6685], ["O", 0.0262, 0.7588, 0.8561], ["O", 0.6905, 0.3426, 0.9614], ["O", 0.5324, 0.3657, 0.685], ["O", 0.1522, 0.3506, 0.642], ["O", 0.977, 0.5083, 0.6395], ["O", 0.1501, 0.8473, 0.9644], ["O", 0.9212, 0.7236, 0.7388], ["O", 0.4961, 0.4611, 0.6407], ["O", 0.6895, 0.5804, 0.8487], ["P", 0.65, 0.3944, 0.7629], ["O", 0.9966, 0.012, 0.8734], ["P", 0.0436, 0.74, 0.825], ["P", 0.963, 0.6312, 0.6539], ["O", 0.6693, 0.197, 0.6845], ["O", 0.3257, 0.1169, 0.7126], ["O", 0.4523, 0.7234, 0.673], ["O", 0.3724, 0.1931, 0.6452]]}, "definitions": "The barrier for holes is the channel's valence edge less the insulator's, and that for electrons is the insulator's conduction edge less the channel's. By our own rule, the glass's valence edge passes over one filled level for every 20 anions, which in oxides usually puts it 0.2 to 0.7 eV under the highest, and with nitrogen can put it further. Its conduction edge passes over up to as many empty levels that are spread over fewer than ten atoms.", "run_times": ["r²SCAN and HSE06 on the channel's crystal (4 atoms): 11 s on 16 vCPUs (Intel Xeon).", "melt, quench and vibrations of the glass with PET-MAD, 6 runs (109 atoms): 2,898 to 3,067 s each on 4 vCPUs (AMD EPYC).", "r²SCAN relaxation of the glass in the DFT code, 6 runs (109 atoms): 310 to 985 s each on 16 vCPUs (Intel Xeon).", "levels of the glass in the DFT code, once with HSE06 and twice with dielectric-dependent PBE0, 6 runs (109 atoms): 480 to 812 s each on 16 vCPUs (Intel Xeon).", "melt and quench of the insulator on the channel with PET-MAD, 10 runs (292 atoms): 722 to 2,071 s each on 16 vCPUs (AMD EPYC, Intel Xeon).", "r²SCAN relaxation of the stack in the DFT code, 10 runs (382 atoms): 522 to 1,397 s each on 16 vCPUs (Intel Xeon)."]}